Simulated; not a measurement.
{"formula": "CaMg30HfO32", "space_group": "P4/mmm", "property": "magnetic ground state among collinear orders", "method": {"name": "r²SCAN", "program": "dft", "known_error": "On oxides and halides that come out as metals without a U in our tests, it told rightly whether a magnet has a net moment or is an antiferromagnet in 25 of 44, and gave moments to 32 of 38 that have no magnetic order. Its competing phases and elements may have used any of our builds. Put on one zero, their energies agreed within 0.13 meV per atom in nine of ten, but about one magnetic run in fifty ended in another state."}, "notes": ["The moments are spins alone, and a site's is that within a sphere whose radius is about 0.4 of its atom's shortest bond.", "A label such as O5 counts that element's sites, in the structure's order.", "The values with spin–orbit coupling rest on a further run, with no atom moved and the spins started along c. All the others leave it out.", "Without a U, r²SCAN can turn an insulating oxide or halide with moments into a metal.", "r²SCAN can give a metal moments that are too large, or that the real one lacks, and can choose the wrong order."], "caution": "Some of these results are doubtful; see the notes after them.", "structure": {"cell": {"a": 8.518, "c": 8.517}, "sites": [["Ca", "1a", 0, 0, 0], ["Mg", "1c", 0.5, 0.5, 0], ["Mg", "1d", 0.5, 0.5, 0.5], ["Mg", "2e", 0, 0.5, 0.5], ["Mg", "2f", 0, 0.5, 0], ["Mg", "4j", 0.2538, 0.2538, 0], ["Mg", "4k", 0.2526, 0.2526, 0.5], ["Mg", "8s", 0.258, 0, 0.2491], ["Mg", "8t", 0.2513, 0.5, 0.2503], ["Hf", "1b", 0, 0, 0.5], ["O", "2g", 0, 0, 0.2549], ["O", "2h", 0.5, 0.5, 0.2501], ["O", "4i", 0, 0.5, 0.2506], ["O", "4l", 0.2634, 0, 0], ["O", "4m", 0.2627, 0, 0.5], ["O", "4n", 0.2524, 0.5, 0], ["O", "4o", 0.252, 0.5, 0.5], ["O", "8r", 0.2497, 0.2497, 0.2498]], "relaxed_in": "r²SCAN", "starting_structure": "a calculated one from the Materials Project"}, "values": {"magnetic_order": "antiferromagnetic", "kind_of_order_is_decided_in_this_method": false, "net_moment_μB_per_formula_unit": 0.0, "site_moments_μB": {"Hf": [0.46, -0.46], "O5": [0.03, -0.03]}, "with_spin_orbit": {"sizes_of_spin_moments_μB": {"Hf": 0.43}}, "without_it_on_the_same_k_points": {"sizes_of_spin_moments_μB": {"Hf": 0.44}}, "list_of_orders_from_another_structure_or_filling": [{"order": "the ground state's order (spins opposed in 1/3 of the Hf–Hf pairs at 8.52 Å)", "energy_meV_per_magnetic_atom": -1.5}, {"order": "parallel spins", "energy_meV_per_magnetic_atom": 0}, {"order": "spins opposed in 2/3 of the Hf–Hf pairs at 8.52 Å", "energy_meV_per_magnetic_atom": 2.8}, {"order": "spins opposed in all of the Hf–Hf pairs at 8.52 Å", "energy_meV_per_magnetic_atom": 21}]}, "ground_state": {"method": "r²SCAN", "program": "dft", "energy_above_hull_meV_per_atom": 91}, "notes_on_the_results": {"notes": ["By their coarse meshes of k-points, the list's energies can be several meV off.", "The runs in the list of orders had another structure, spin state or filling of the orbitals than the ground state, so their energies don't measure the coupling of its spins.", "The magnetic order is undecided, since the lowest states are too close to rank with confidence. One of them has a net moment of 1.6 μB per formula unit, and the values are for another. Spins are opposed in 1/3 of the Hf–Hf pairs at 8.52 Å and in 2/3 at 12.05 Å. The spins form alternating (100) layers, 8.5 Å apart. With its spins parallel, the net moment is 1.64 μB per formula unit, which counts the spin outside the spheres too.", "This is the lowest state found from nine collinear starts. The list's distances and energies, per Hf, are from rougher runs with fewer k-points, on the structure to which parallel spins first relaxed. With the two compared states relaxed and with the full k-points, this state lies 0.4 meV per Hf below parallel spins. The list leaves out further states, from +17.2 up.", "Parallel spins gain 27 meV per Hf on leaving the crystal's symmetry, under which the electrons share a degenerate level's orbitals equally. That comes from filling some of those orbitals rather than others, together with the distortion, and mostly from the filling if the atoms hardly move. The comparison of the orders allows for it.", "In its magnetic order, a distortion shifts atoms by up to 0.02 Å, which is averaged out in the structure that is given. Before that averaging, Hf has 6 O (2 at 2.09, 2 at 2.22 and 2 at 2.26 Å).", "The ground state's Fermi level lies about 0.7 eV above a gap of about 5.3 eV, with 4 electrons between them for every 128 atoms."]}}